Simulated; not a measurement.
{"formula": "PdSeO3", "space_group": "P2_1/m", "property": "surface energy and band edges", "of": {"face": "(1 0 0)", "termination": "Se, with 3 O at 0.55 Å beneath it as cut"}, "method": {"name": "r²SCAN+rVV10 on a slab, with HSE06 for the band edges that are marked so", "program": "dft", "known_error": "In our tests on ten faces, ionisation energies were on average 0.4 eV off in HSE06 and 0.8 in r²SCAN, and up to 1.1 and 1.7 too low (MgO), and seven faces' affinities 0.3 and 0.4 eV off on average, and up to 0.9 and 1.2; the surface energy is untested."}, "notes": ["The band edges are the crystal's own, and leave out the face's states in the gap.", "Layers, chains or molecules can stay where the learned potential left them, with forces under the limit, so the outer atoms' moves are unsure.", "The cut breaks 10.2 Se–O (1.69 Å) bonds per nm², for the two new faces together.", "The slab is bare and stoichiometric. A learned potential (PET-OMat) chose its cut and starting positions, from which r²SCAN+rVV10 relaxed it, with its middle held. A reconstruction may have been missed.", "The remaining notes are on the crystal's structure and ground state.", "In our tests on compounds of Rh, Ir, Pd, Pt or Au with oxygen or a halogen, the gap in r²SCAN+rVV10 was typically 30 to 50% narrower than HSE06's, which may itself be too wide."], "caution": "Some of these results are doubtful; see the notes after them.", "values": {"surface_energy_J_per_m2": 0.69, "ionisation_energy_eV": 4.78, "electron_affinity_eV": 3.39, "ionisation_energy_hse06_eV": 5.56, "electron_affinity_hse06_eV": 2.72, "gap_at_face_eV": 0.96, "empty_surface_states_below_conduction_bottom_eV": 0.43, "tensile_surface_stress_averaged_over_directions_N_per_m": 0.4, "outer_atoms_move_out_from_slab_middle_A": {"Se": 0.32}}, "structure": {"cell": {"a": 3.87, "b": 6.385, "c": 6.112, "beta": 96.4}, "sites": [["Pd", "2a", 0, 0, 0], ["Se", "2e", 0.4376, 0.25, 0.6696], ["O", "2e", 0.2926, 0.25, 0.9411], ["O", "4f", 0.2966, 0.5395, 0.2901]], "relaxed_in": "r²SCAN+rVV10", "starting_structure": "a measured one from the Crystallography Open Database", "slab": {"atoms": 50, "thickness_A": 19.2, "surface_cell": {"a": 6.11, "b": 6.38, "gamma": 90.0}}}, "ground_state": {"method": "r²SCAN+rVV10", "program": "dft", "energy_above_hull_meV_per_atom": 5, "magnetic_order": "none"}, "notes_on_the_results": {"notes": ["Relaxing forms new Se–O bonds of 1.69 Å in place of severed ones.", "It moves Se atoms by up to 2.7 Å, so the values are of a face that has rearranged, and may no longer end as it was cut."]}, "run_times": {"this_property": ["The learned potential PET-OMat, first guess at the structure, which DFT may not use (10 atoms): 12 s on 4 vCPUs (AMD EPYC).", "The learned potential PET-OMat, screening and relaxations of candidate slabs, 2 runs (at most 128 atoms): 72 s (1 face) and 6.4 min (13 faces) on 16 vCPUs.", "r²SCAN+rVV10 relaxation in a fixed cell (30 atoms, 15 k-points, cell with vacuum, 5 steps): 13 s on 16 vCPUs (AMD EPYC).", "r²SCAN+rVV10 single point, 2 runs: 11 s (10 atoms, 96 k-points) and 33 s (30 atoms, 24 k-points, cell with vacuum) on 4 vCPUs.", "r²SCAN+rVV10 relaxation in a fixed cell, 3 runs (cell with vacuum): from 14 s (40 atoms, 15 k-points, 2 steps) to 30 s (30 atoms, 9 k-points, 9 steps) on 16 vCPUs (AMD EPYC), summing to 70 s.", "r²SCAN+rVV10 single point, 3 runs (cell with vacuum): from 18 s (50 atoms, 25 k-points) to 20 s (30 atoms, 16 k-points) on 16 vCPUs (AMD EPYC), summing to 57 s.", "r²SCAN+rVV10 single point, 4 runs: from 9 s (10 atoms, 112 k-points) to 29 s (30 atoms, 9 k-points, cell with vacuum) on 4 vCPUs (AMD EPYC), summing to 75 s.", "r²SCAN+rVV10 single point with band energies, 2 runs (cell with vacuum): 41 s (50 atoms, 25 k-points, bands at 16 k-points) and 44 s (40 atoms, 24 k-points, bands at 26 k-points) on 16 vCPUs (AMD EPYC).", "r²SCAN+rVV10 single point with band energies, 2 runs (10 atoms, bands at 1 k-point): 7 s (54 k-points) and 10 s (112 k-points) on 4 vCPUs (AMD EPYC).", "HSE06 single point with band energies (10 atoms, 112 k-points, bands at 3 k-points): 24 s on 16 vCPUs (AMD EPYC).", "HSE06 single point, 2 runs (30 atoms, cell with vacuum): 37 s (8 k-points) and 53 s (9 k-points) on 16 vCPUs (AMD EPYC).", "Together these used 3.7 vCPU-hours.", "These runs were for 2 cuts of its faces together."]}}